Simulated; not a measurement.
{"formula": "BaCdSbF", "space_group": "P4/nmm", "property": "infrared spectrum", "method": {"name": "r²SCAN+rVV10, from the harmonic vibrations at Γ and the Born charges, with the response to a field in r²SCAN", "program": "dft", "known_error": "In our tests of r²SCAN on 200 measured infrared and Raman lines of 41 crystals, half of the frequencies were within 1.6% and nine in ten within 7%, soft ones worst, but no intensity was compared with a measurement."}, "notes": ["By symmetry, the optical modes are 2A1g + 2B1g + 4Eg, seen in Raman spectra alone; and 3A2u + 3Eu, seen in infrared spectra alone.", "Only a few kinds of bond are examined in naming a mode's motion, so it may also stretch others.", "The lines are at their harmonic, transverse frequencies. Stability away from Γ wasn't calculated. Intensities are areas, averaged over directions and for a mole of the formula as it's written. A relative one has the largest as 100, and is null where symmetry forbids the line. Brackets give the direction of the field that is absorbed. Only the main shares of the kinetic energy are given.", "The values leave out spin–orbit coupling.", "The remaining notes are on the crystal's structure and ground state.", "Without spin–orbit coupling, a narrow gap in r²SCAN+rVV10 of a compound of Sb, Te, Hg or Tl can be too wide as well as too narrow.", "With spin–orbit coupling a gap in r²SCAN+rVV10 is usually too narrow, so it needn't be nearer the real one than the gap without."], "caution": "Some of these results are doubtful; see the notes after them.", "values": {"infrared_active_lines": 6, "strongest_line_cm-1": 235, "its_intensity_km_per_mol": 369, "total_intensity_km_per_mol": 1198, "highest_polar_longitudinal_frequency_cm-1": 309, "lines": [{"frequency_cm-1": 53, "symmetry": "Eg", "relative_intensity": null, "raman_active": true, "kinetic_energy": "Sb 56%, Cd 33%"}, {"frequency_cm-1": 60, "symmetry": "Eu (⊥ c)", "relative_intensity": 0, "raman_active": false, "kinetic_energy": "Ba 48%, Cd 42%"}, {"frequency_cm-1": 65, "symmetry": "A2u (∥ c)", "relative_intensity": 12, "raman_active": false, "kinetic_energy": "Ba 59%, Sb 25%"}, {"frequency_cm-1": 88, "symmetry": "B1g", "relative_intensity": null, "raman_active": true, "kinetic_energy": "Cd 100%"}, {"frequency_cm-1": 93, "symmetry": "Eg", "relative_intensity": null, "raman_active": true, "kinetic_energy": "Ba 83%"}, {"frequency_cm-1": 109, "symmetry": "A1g", "relative_intensity": null, "raman_active": true, "kinetic_energy": "Ba 90%"}, {"frequency_cm-1": 111, "symmetry": "Eu (⊥ c)", "relative_intensity": 86, "raman_active": false, "kinetic_energy": "Sb 65%, Cd 29%"}, {"frequency_cm-1": 132, "symmetry": "Eg", "relative_intensity": null, "raman_active": true, "kinetic_energy": "Cd 54%, Sb 42%"}, {"frequency_cm-1": 135, "symmetry": "A1g", "relative_intensity": null, "raman_active": true, "kinetic_energy": "Sb 90%"}, {"frequency_cm-1": 151, "symmetry": "A2u (∥ c)", "relative_intensity": 29, "raman_active": false, "kinetic_energy": "Cd 54%, Sb 37%"}, {"frequency_cm-1": 199, "symmetry": "B1g", "relative_intensity": null, "raman_active": true, "kinetic_energy": "F 100%", "motion": "stretches Ba–F"}, {"frequency_cm-1": 199, "symmetry": "Eu (⊥ c)", "relative_intensity": 98, "raman_active": false, "kinetic_energy": "F 89%", "motion": "stretches Ba–F"}, {"frequency_cm-1": 224, "symmetry": "Eg", "relative_intensity": null, "raman_active": true, "kinetic_energy": "F 98%", "motion": "stretches Ba–F"}, {"frequency_cm-1": 235, "symmetry": "A2u (∥ c)", "relative_intensity": 100, "raman_active": false, "kinetic_energy": "F 84%", "motion": "stretches Ba–F"}]}, "structure": {"origin_choice": 2, "cell": {"a": 4.595, "c": 9.659}, "sites": [["Ba", "2c", 0.25, 0.25, 0.3601], ["Cd", "2a", 0.75, 0.25, 0], ["Sb", "2c", 0.25, 0.25, 0.8126], ["F", "2b", 0.75, 0.25, 0.5]], "relaxed_in": "r²SCAN+rVV10", "starting_structure": "a measured one from the Crystallography Open Database"}, "ground_state": {"method": "r²SCAN+rVV10", "program": "dft", "energy_above_hull_meV_per_atom": 0, "magnetic_order": "none"}, "notes_on_the_results": {"notes": ["The second strongest line, at 199 cm⁻¹, is 98% as strong as the strongest, so a small error could make them change places.", "The Born charges, as means over directions and each element's atoms, are 3.16 for Ba, 1.68 for Cd, −2.79 for Sb and −2.05 for F. A line's dipole needn't follow from the mean Born charges, since their principal values run from 0.60 to 2.22 for Cd, from −3.39 to −1.60 for Sb and from −2.78 to −1.69 for F."]}, "run_times": {"this_property": ["r²SCAN+rVV10 finite-difference Γ-point phonons with their ground state (8 atoms, 192 k-points): 42 s on 16 vCPUs (AMD EPYC).", "r²SCAN DFPT permittivity and Born charges with their ground state (8 atoms, 192 k-points, further k-points of its own for the field's response): 63 s on 4 vCPUs (Intel Xeon 6975P-C).", "Together these used 15 vCPU-minutes."]}}